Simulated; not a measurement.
{"formula": "Mg3Ni2PdIn3", "space_group": "P-62m", "property": "Bader charges", "method": {"name": "r²SCAN, with Bader's analysis of the density", "program": "our DFT code", "known_error": "In our tests on over 100 crystals, our DFT code's and VASP's mean charges of an element differed by 0.01 e in the median, and by about 0.3 e at most, in perchlorates, where our DFT code's match a calculation with all the electrons."}, "notes": ["A Bader charge is not an oxidation state: in a salt it's usually smaller, and in an alloy it also counts how the atoms share the space.", "Our own script averages the atoms' charges, and gives any maximum of the density on a bond between two like atoms of a non-metal or metalloid to those atoms.", "Electrons between the atoms, as in an electride, count as an atom's unless the density has a maximum there."], "values": {"mean_charges_e": {"Mg": 1.56, "Ni": -0.84, "Pd": -1.99, "In": -0.33}, "mean_basin_volumes_Å3": {"Mg": 6.0, "Ni": 19.1, "Pd": 27.8, "In": 23.8}}, "structure": {"cell": {"a": 7.534, "c": 3.156}, "sites": [["Mg", "3f", 0.2815, 0, 0], ["Ni", "2c", "1/3", "2/3", 0], ["Pd", "1b", 0, 0, 0.5], ["In", "3g", 0.6151, 0, 0.5]], "relaxed_in": "r²SCAN", "starting_structure": "a calculated one from the Alexandria database"}, "ground_state": {"method": "r²SCAN", "program": "our DFT code", "energy_above_hull_meV_per_atom": 84, "magnetic_order": "none"}, "run_times": {"this_property": ["Our DFT code, r²SCAN single point with Bader charges (9 atoms, 784 k-points): 38 s on 4 vCPUs (AMD EPYC)."]}}